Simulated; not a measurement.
{"series": "recombinative desorption, as the site changes (reaction: H* + H* → H₂(g); crystal: Si; face: (001)-2×1; cover of the other sites: none; a guest atom: with one C atom in the nearest like top site that isn't bonded to the site)", "what_changes": "the site", "about": "These values are gathered from the members' own records, and the series may have further members that aren't given here. A pair of members is compared in the methods that have both. The methods disagree on it if two put it in opposite orders, each by more than any stated margin, and it's otherwise too close to tell if one is within that margin. Signs are counted likewise. A percentage is null where the mean size is within the margin. Agreement between methods doesn't show that they're right.", "quantities": [{"quantity": "the barrier from the lowest earlier minimum on the surface to the saddle, in eV", "methods_and_checks": ["Plane-wave PAW DFT on slabs in the DFT code, with no zero-point terms. A learned potential proposed the structures, r²SCAN+rVV10 converged them, and any other method is a single point on those. This sort of step missed our check against measurements. Against 6 measured barriers to the desorption of H₂ from Si, Ge and diamond, and of HCl and HBr from Ge, with zero-point terms added and the lowest of our mechanisms for each, r²SCAN+rVV10 was off by 0.33 eV on average (15% of their mean size), and too high in 4. On the same structures the error was 0.34 eV (15%) in HSE06-D3(BJ), 0.43 eV (19%) in rev-vdW-DF2, 0.49 eV (21%) in RPBE. Of 8 differences over 0.3 eV between those cases, r²SCAN+rVV10 had the right sign in 8, and was off by 0.63 eV (39%) on average. Most of the references rest on desorption peaks with an assumed prefactor, and are uncertain by about 15%. The largest misses, on diamond, are each for one mechanism. RPBE has no dispersion term, so can put a state that dispersion binds, as it does a large adsorbed molecule, far too high. The methods' agreement is therefore also counted without it."], "members": [{"member": "at neighbouring atoms of two dimers in one row (Si–H and Si–H)", "note": "Its own record lists a doubt. In one of its states a bare dimer is flat, and the methods disagree on what that costs.", "r²SCAN+rVV10": 2.26, "HSE06-D3(BJ)": 2.24, "rev-vdW-DF2": 2.01, "RPBE": 2.07}, {"member": "at the two atoms of one dimer (Si–H and Si–H)", "r²SCAN+rVV10": 2.47, "HSE06-D3(BJ)": 2.43, "rev-vdW-DF2": 2.31, "RPBE": 2.32}], "agreement": {"margin": 0.03, "all methods but RPBE": {"on_each_member's_sign": {"agree": 2, "disagree": 0}, "on_each_pair's_order": {"agree": 1, "disagree": 0}}, "all methods": {"on_each_member's_sign": {"agree": 2, "disagree": 0}, "on_each_pair's_order": {"agree": 1, "disagree": 0}}, "HSE06-D3(BJ) against r²SCAN+rVV10": {"on_each_member's_sign": {"agree": 2, "disagree": 0}, "on_each_pair's_order": {"agree": 1, "disagree": 0}, "mean_difference": -0.03, "mean_absolute_difference_as_percent_of_the_mean_size": 1.3, "mean_absolute_difference_in_changes_between_members_as_percent_of_their_mean_size": 9.5}, "rev-vdW-DF2 against r²SCAN+rVV10": {"on_each_member's_sign": {"agree": 2, "disagree": 0}, "on_each_pair's_order": {"agree": 1, "disagree": 0}, "mean_difference": -0.205, "mean_absolute_difference_as_percent_of_the_mean_size": 8.7, "mean_absolute_difference_in_changes_between_members_as_percent_of_their_mean_size": 42.9}, "RPBE against r²SCAN+rVV10": {"on_each_member's_sign": {"agree": 2, "disagree": 0}, "on_each_pair's_order": {"agree": 1, "disagree": 0}, "mean_difference": -0.17, "mean_absolute_difference_as_percent_of_the_mean_size": 7.2, "mean_absolute_difference_in_changes_between_members_as_percent_of_their_mean_size": 19.0}}}, {"quantity": "the largest rise on the whole way from the reactants to the products, any desorption included, in eV", "methods_and_checks": ["Plane-wave PAW DFT on slabs in the DFT code, with no zero-point terms. A learned potential proposed the structures, r²SCAN+rVV10 converged them, and any other method is a single point on those. This sort of step missed our check against measurements. Against 6 measured barriers to the desorption of H₂ from Si, Ge and diamond, and of HCl and HBr from Ge, with zero-point terms added and the lowest of our mechanisms for each, r²SCAN+rVV10 was off by 0.33 eV on average (15% of their mean size), and too high in 4. On the same structures the error was 0.34 eV (15%) in HSE06-D3(BJ), 0.43 eV (19%) in rev-vdW-DF2, 0.49 eV (21%) in RPBE. Of 8 differences over 0.3 eV between those cases, r²SCAN+rVV10 had the right sign in 8, and was off by 0.63 eV (39%) on average. Most of the references rest on desorption peaks with an assumed prefactor, and are uncertain by about 15%. The largest misses, on diamond, are each for one mechanism. RPBE has no dispersion term, so can put a state that dispersion binds, as it does a large adsorbed molecule, far too high. The methods' agreement is therefore also counted without it."], "members": [{"member": "at neighbouring atoms of two dimers in one row (Si–H and Si–H)", "note": "Its own record lists a doubt. In one of its states a bare dimer is flat, and the methods disagree on what that costs.", "r²SCAN+rVV10": 2.26, "HSE06-D3(BJ)": 2.24, "rev-vdW-DF2": 2.01, "RPBE": 2.07}, {"member": "at the two atoms of one dimer (Si–H and Si–H)", "r²SCAN+rVV10": 2.47, "HSE06-D3(BJ)": 2.43, "rev-vdW-DF2": 2.31, "RPBE": 2.32}], "agreement": {"margin": 0.03, "all methods but RPBE": {"on_each_member's_sign": {"agree": 2, "disagree": 0}, "on_each_pair's_order": {"agree": 1, "disagree": 0}}, "all methods": {"on_each_member's_sign": {"agree": 2, "disagree": 0}, "on_each_pair's_order": {"agree": 1, "disagree": 0}}, "HSE06-D3(BJ) against r²SCAN+rVV10": {"on_each_member's_sign": {"agree": 2, "disagree": 0}, "on_each_pair's_order": {"agree": 1, "disagree": 0}, "mean_difference": -0.03, "mean_absolute_difference_as_percent_of_the_mean_size": 1.3, "mean_absolute_difference_in_changes_between_members_as_percent_of_their_mean_size": 9.5}, "rev-vdW-DF2 against r²SCAN+rVV10": {"on_each_member's_sign": {"agree": 2, "disagree": 0}, "on_each_pair's_order": {"agree": 1, "disagree": 0}, "mean_difference": -0.205, "mean_absolute_difference_as_percent_of_the_mean_size": 8.7, "mean_absolute_difference_in_changes_between_members_as_percent_of_their_mean_size": 42.9}, "RPBE against r²SCAN+rVV10": {"on_each_member's_sign": {"agree": 2, "disagree": 0}, "on_each_pair's_order": {"agree": 1, "disagree": 0}, "mean_difference": -0.17, "mean_absolute_difference_as_percent_of_the_mean_size": 7.2, "mean_absolute_difference_in_changes_between_members_as_percent_of_their_mean_size": 19.0}}}, {"quantity": "the reaction energy, in eV", "methods_and_checks": ["Plane-wave PAW DFT on slabs in the DFT code, with no zero-point terms. A learned potential proposed the structures, r²SCAN+rVV10 converged them, and any other method is a single point on those. This sort of step missed our check against measurements. Against 6 measured barriers to the desorption of H₂ from Si, Ge and diamond, and of HCl and HBr from Ge, with zero-point terms added and the lowest of our mechanisms for each, r²SCAN+rVV10 was off by 0.33 eV on average (15% of their mean size), and too high in 4. On the same structures the error was 0.34 eV (15%) in HSE06-D3(BJ), 0.43 eV (19%) in rev-vdW-DF2, 0.49 eV (21%) in RPBE. Of 8 differences over 0.3 eV between those cases, r²SCAN+rVV10 had the right sign in 8, and was off by 0.63 eV (39%) on average. Most of the references rest on desorption peaks with an assumed prefactor, and are uncertain by about 15%. The largest misses, on diamond, are each for one mechanism. RPBE has no dispersion term, so can put a state that dispersion binds, as it does a large adsorbed molecule, far too high. The methods' agreement is therefore also counted without it."], "members": [{"member": "at neighbouring atoms of two dimers in one row (Si–H and Si–H)", "note": "Its own record lists a doubt. In one of its states a bare dimer is flat, and the methods disagree on what that costs.", "r²SCAN+rVV10": 2.01, "HSE06-D3(BJ)": 1.9, "rev-vdW-DF2": 1.55, "RPBE": 1.43}, {"member": "at the two atoms of one dimer (Si–H and Si–H)", "r²SCAN+rVV10": 2.13, "HSE06-D3(BJ)": 2.07, "rev-vdW-DF2": 1.86, "RPBE": 1.73}], "agreement": {"margin": 0.03, "all methods but RPBE": {"on_each_member's_sign": {"agree": 2, "disagree": 0}, "on_each_pair's_order": {"agree": 1, "disagree": 0}}, "all methods": {"on_each_member's_sign": {"agree": 2, "disagree": 0}, "on_each_pair's_order": {"agree": 1, "disagree": 0}}, "HSE06-D3(BJ) against r²SCAN+rVV10": {"on_each_member's_sign": {"agree": 2, "disagree": 0}, "on_each_pair's_order": {"agree": 1, "disagree": 0}, "mean_difference": -0.085, "mean_absolute_difference_as_percent_of_the_mean_size": 4.1, "mean_absolute_difference_in_changes_between_members_as_percent_of_their_mean_size": 41.7}, "rev-vdW-DF2 against r²SCAN+rVV10": {"on_each_member's_sign": {"agree": 2, "disagree": 0}, "on_each_pair's_order": {"agree": 1, "disagree": 0}, "mean_difference": -0.365, "mean_absolute_difference_as_percent_of_the_mean_size": 17.6, "mean_absolute_difference_in_changes_between_members_as_percent_of_their_mean_size": 158.3}, "RPBE against r²SCAN+rVV10": {"on_each_member's_sign": {"agree": 2, "disagree": 0}, "on_each_pair's_order": {"agree": 1, "disagree": 0}, "mean_difference": -0.49, "mean_absolute_difference_as_percent_of_the_mean_size": 23.7, "mean_absolute_difference_in_changes_between_members_as_percent_of_their_mean_size": 150.0}}}]}